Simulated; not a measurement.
{"property": "XPS core-level shifts at a defect", "host": "zinc-blende AlAs", "formula": "AlAs", "space_group": "F-43m", "defect": "Sn on a site of Al", "symbol": "Sn_Al(+1)", "charge": 1, "series": ["Core-level shifts of the host's atoms around a guest on a site of Al in zinc-blende AlAs"], "method": "Every value is calculated by DFT, and not measured, in the plane-wave PAW program VASP 6.6.1. The cell has 216 sites, on a lattice from r²SCAN in our DFT code, with one mean-value k-point, a cutoff of 320 eV and the PAW files Al_GW, As_GW and Sn_d. The start is the lowest state of this charge in an earlier search of many sites, shapes and spins, in r²SCAN and HSE06. Its relaxation is in the meta-GGA r²SCAN, as a closed shell. That state's bonds, charges and core levels are used to choose at most three atoms, within 5.5 Å of the defect. On that structure, r²SCAN, the screened hybrid HSE06 and the GGA PBEsol give each one's binding energy as the difference of two total energies (ΔSCF), without and with a whole core hole. Its electron leaves the cell, the valence electrons relax, and the atoms and the other core electrons are held. The hole has no spin, and there is no spin–orbit coupling. Such an energy holds a constant of the PAW file, so only its shift is given, from a reference in the same supercell. Our own code aligns each cell with the perfect one by its far atoms' core levels, and takes out the potential of a charged defect's images, as Kumagai and Oba's point charges (Phys. Rev. B 89, 195205) in the crystal's calculated static permittivity. Bader charges are from critic2, with the smooth valence density summed in the whole density's basins, so they can differ from all-electron ones. The warm-ups start from neutral atoms' density, which in a charged cell draws a harmless warning from VASP's mixer (BRMIX).", "definitions": "A positive shift is to a higher binding energy. It's that between two peaks of one sample, with one Fermi level, in the limit of few defects. A defect that moves the Fermi level also moves all the peaks together, which isn't counted. A charged defect's own potential is counted, with no screening by free carriers or by a nearby defect of the other sign. The initial-state part is from the Kohn–Sham core level in the ground state, and the screening part is the rest, which is negative where the electrons screen the hole better than at the reference. The final state is the one that an SCF with a closed shell reached, and there are no satellites, widths or intensities. Few atoms lie beside a dilute defect, so a shift doesn't show that its peak could be seen. A small v is a vacancy.", "lab_check": "This method missed its lab check, whose mark was a mean miss of 25%. On 36 shifts of a host's atom with one or two known bonds changed, r²SCAN's mean miss was 0.63 eV, or 56% of the measured shifts' mean size (59% in HSE06 and 52% in PBEsol). Of the 34 that were measured at 0.3 eV or more, it gave 33 the right sign and 1 almost no shift, but it gave the smaller shift of Si–H in silicon the wrong sign. All are lines of O, C, Si, Ge or As, so no metal's line was checked, and none was measured at a lone defect in a bulk crystal. They are of the same bond at a surface, at an interface or in a film, where its strain, screening and charge differ. Our shift was too large in 13 of the 14 where our defect was charged (mostly O–H), and too small in 15 of the 22 where it was neutral. On 6 shifts between two forms of a guest, mostly in heavily doped or implanted samples, r²SCAN's mean miss was 2.55 eV (89%), with every sign right. Most of that miss is from two shifts in SiO₂ between forms of opposite charge, which it made about 2.5 times too large.", "known_error": "In our tests in r²SCAN, a cell about twice as large moved 35 shifts at 16 charged defects by a mean 0.02 eV (1.5% of their mean size) and at most 0.08, and 12 shifts at 6 neutral ones by a mean 0.04 eV (6%) and at most 0.15, at a deep defect in silicon. A cutoff of 600 eV with harder PAW files for the light elements moved 20 shifts by a mean 0.01 eV (0.7%). Like atoms' core levels in the perfect cells differ by up to 0.04 eV, and mostly by under 0.01, so a shift of under 0.1 eV means little. Searching 47 defects again, with three times the random moves, found a state that was over 0.1 eV lower at 5 of their 154 stable charges (3%), all in oxides.", "notes": ["Sn's own line isn't given, as this defect is the reference for Sn's other forms in this crystal.", "With one k-point, atoms that should be alike beside a deep defect in silicon can differ in their places and shifts, and the most shifted of them is the one given. This host has shown the same error.", "This PAW file for As freezes the shallow 3d shell that holds the hole, which can put its shifts off, above all beside O or F. ", "In our tests on a few gas molecules, the frozen core of this PAW file for Al put two Al 2p shifts a mean 0.15 eV (12%) off all-electron ΔSCF's in PySCF."], "lines": [{"line": "As 3d", "atom": "As3", "which": "the As whose bonds the defect changes most, or one of several such, which is on or near a site of its own, 2.6 Å from the nearest part of the defect", "neighbours_in_r²SCAN": "3 Al at 2.47 Å and 1 Sn at 2.60 Å", "Bader_charge_in_r²SCAN_e": -1.57, "against": "the line of As in the perfect crystal", "shift_eV": {"r²SCAN": 0.64, "HSE06": 0.64, "PBEsol": 0.58}, "agreement_between_methods": "The three methods agree on the sign. They span 0.06 eV, or 10% of their mean size.", "parts_in_r²SCAN_eV": {"initial_state": 0.76, "screening": -0.12}, "alignment_and_images_included_in_r²SCAN_eV": 0.26, "reference_sites_in_r²SCAN": [{"neighbours": "4 Al at 2.46 Å", "Bader_charge_e": -1.99}]}, {"line": "Al 2p", "atom": "Al8", "which": "of the Al at and around the defect, the one with the largest initial-state shift, which is on or near a site of its own, 4.1 Å from the nearest part of the defect", "neighbours_in_r²SCAN": "4 As at 2.45 to 2.47 Å", "Bader_charge_in_r²SCAN_e": 1.99, "against": "the line of Al in the perfect crystal", "shift_eV": {"r²SCAN": 0.32, "HSE06": 0.33, "PBEsol": 0.3}, "agreement_between_methods": "The three methods agree on the sign. They span 0.03 eV, or 9% of their mean size.", "parts_in_r²SCAN_eV": {"initial_state": 0.33, "screening": -0.01}, "alignment_and_images_included_in_r²SCAN_eV": 0.25, "reference_sites_in_r²SCAN": [{"neighbours": "4 As at 2.46 Å", "Bader_charge_e": 1.99}]}], "structure_in_r²SCAN": {"shape": "One Sn lies on a 4-fold site of Al, with 4 As at 2.60 Å.", "largest_force_eV_per_Å": 0.01, "triplet_above_the_closed_shell_at_this_structure_and_k_point_eV": 2.05, "nearest_and_most_shifted_atoms": {"columns": "atom, x, y and z (Å from the defect's middle), Bader charge (e), and initial-state shift (eV; Al 2p and As 3d) from its own site in the perfect crystal, or for one of the defect's own atoms from its reference", "rows": ["Sn1 0.000 0.000 0.000 +0.81 –", "As2 1.505 1.500 1.505 -1.57 +0.76", "As3 -1.503 1.503 -1.503 -1.57 +0.76", "As4 -1.499 -1.505 1.505 -1.57 +0.76", "As5 1.505 -1.505 -1.499 -1.57 +0.76", "Al6 -2.877 2.877 0.028 +1.99 +0.33", "Al7 0.028 2.877 -2.878 +1.99 +0.33", "Al8 -2.877 -0.029 -2.877 +1.99 +0.33", "Al9 2.880 2.876 -0.024 +1.99 +0.33", "Al10 -0.024 2.876 2.880 +1.99 +0.33", "Al11 -2.876 0.024 2.880 +1.99 +0.33", "Al12 2.880 0.024 -2.876 +1.99 +0.33", "Al13 -0.024 -2.880 -2.876 +1.99 +0.33", "Al14 -2.876 -2.880 -0.024 +1.99 +0.33", "Al15 2.880 -0.030 2.881 +1.99 +0.33", "Al16 2.880 -2.881 0.030 +1.99 +0.33"]}, "primitive_cell_Å": ["2.8394 -2.8394 0.0000", "-2.8394 0.0000 -2.8393", "2.8394 2.8394 0.0000"], "supercell_matrix": [[-3, -6, -3], [-3, 0, 3], [-3, 0, -3]], "nearest_image_Å": 17}, "run_times": ["r²SCAN relaxation in VASP, with core levels and a triplet's single point (216 atoms): 1,023 s on 16 vCPUs (Intel Xeon).", "r²SCAN relaxation of the perfect cell in VASP, with core levels (216 atoms): 472 s on 16 vCPUs (AMD EPYC).", "r²SCAN single point in VASP, and its Bader charges in critic2, 2 runs (216 atoms): 317 to 330 s each on 16 vCPUs (AMD EPYC).", "r²SCAN single points without a core hole and with each, in VASP, from a semilocal warm-up, 3 runs (216 atoms): 641 to 1,346 s each on 16 vCPUs (AMD EPYC).", "HSE06 single point without a core hole, in VASP, from a semilocal warm-up, 2 runs (216 atoms): 947 to 1,748 s each on 16 vCPUs (AMD EPYC).", "HSE06 single point with a core hole, in VASP, from a semilocal warm-up, 4 runs (216 atoms): 1,393 to 1,848 s each on 16 vCPUs (AMD EPYC, Intel Xeon).", "PBEsol single points without a core hole and with each, in VASP, from a semilocal warm-up, 3 runs (216 atoms): 235 to 358 s each on 16 vCPUs (AMD EPYC).", "PBEsol single point without a core hole, in VASP, from a semilocal warm-up (216 atoms): 310 s on 16 vCPUs (AMD EPYC)."]}